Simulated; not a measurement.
{"formula": "La2MgPtO6", "space_group": "R-3", "property": "Seebeck coefficient against doping and temperature", "of": {"carriers": "holes"}, "method": {"name": "Boltzmann equation at a constant relaxation time, on HSE06's bands with spin–orbit coupling, as our own script fitted them to its levels and r²SCAN's", "program": "The DFT code and BoltzTraP2 26.3.1", "known_error": "In our only tests with gaps over 1 eV in r²SCAN, on three oxides and TiCoSb, whose gaps reach 2.2 eV, it fell short of all 14 measured coefficients, typically by a third."}, "notes": ["BoltzTraP2 interpolated the bands from 138 k-points that symmetry leaves distinct, and misses further points near the edges by about 1 meV.", "Each mass is that of one parabolic band with as many holes and the same conductivity or Seebeck coefficient.", "The values without an axis are for grains of all orientations side by side.", "While one sign of carrier conducts, the coefficient depends on how the relaxation time changes with energy, and not on its length. The second set of values has scattering in proportion to the density of states, which in doped crystals missed measurements by more, nearly always falling short, and sometimes had the wrong sign.", "Doping only moves the Fermi level in the static crystal's bands, which is crude at 10²¹ per cm³. Phonon drag and polarons are left out, and whether the crystal can be so doped or so heated isn't calculated.", "The remaining notes are on the crystal's structure and ground state.", "In our tests on compounds of Rh, Ir, Pd, Pt or Au with oxygen or a halogen, the gap in r²SCAN was typically 30 to 50% narrower than HSE06's, which may itself be too wide."], "caution": "Some of these results are doubtful; see the notes after them.", "values": {"net_doping_per_cm3": [1e+18, 1e+19, 1e+20, 1e+21], "seebeck_coefficient_microvolt_per_K": {"300 K": [711, 513, 316, 135], "600 K": [782, 583, 385, 189], "900 K": [809, 611, 412, 213]}, "seebeck_coefficient_with_scattering_by_density_of_states_microvolt_per_K": {"300 K": [650, 452, 257, 80], "600 K": [738, 540, 342, 152], "900 K": [790, 591, 393, 200]}, "seebeck_coefficient_by_axis_microvolt_per_K": {"a": {"300 K": [713, 514, 318, 136], "600 K": [782, 584, 386, 189], "900 K": [808, 610, 411, 212]}, "c": {"300 K": [709, 510, 314, 132], "600 K": [781, 583, 385, 189], "900 K": [811, 612, 414, 215]}}, "conductivity_over_relaxation_time_1e18_per_ohm_m_s": {"300 K": [0.0087, 0.087, 0.86, 7.5], "600 K": [0.0058, 0.058, 0.57, 5.2], "900 K": [0.0042, 0.042, 0.41, 3.8]}, "conductivity_over_relaxation_time_by_axis_1e18_per_ohm_m_s": {"a": {"300 K": [0.0081, 0.081, 0.8, 7.1], "600 K": [0.0055, 0.055, 0.54, 4.9], "900 K": [0.0039, 0.039, 0.39, 3.6]}, "c": {"300 K": [0.0099, 0.099, 0.97, 8.4], "600 K": [0.0065, 0.065, 0.64, 5.8], "900 K": [0.0047, 0.047, 0.46, 4.3]}}, "fermi_level_below_the_valence_band_top_eV": {"300 K": [-0.15, -0.09, -0.03, 0.05], "600 K": [-0.37, -0.25, -0.13, 0.0], "900 K": [-0.6, -0.42, -0.24, -0.06]}, "conductivity_mass_in_electron_masses": {"300 K": [3.2, 3.2, 3.3, 3.8], "600 K": [4.8, 4.8, 4.9, 5.4], "900 K": [6.8, 6.8, 6.8, 7.4]}, "seebeck_mass_in_electron_masses": {"300 K": [5.4, 5.4, 5.4, 5.3], "600 K": [4.7, 4.7, 4.6, 4.4], "900 K": [3.8, 3.8, 3.8, 3.6]}, "highest_power_factor_over_relaxation_time_1e10_W_per_m_K2_s": {"300 K": 14, "600 K": 19, "900 K": 17}, "doping_at_that_power_factor_per_cm3": {"300 K": 7e+20, "600 K": 1e+21, "900 K": 1e+21}, "seebeck_coefficient_at_that_power_factor_microvolt_per_K": {"300 K": 165, "600 K": 189, "900 K": 213}, "gap_of_these_bands_eV": 3.99}, "structure": {"cell": {"a": 5.666, "c": 13.361}, "sites": [["La", "6c", 0, 0, 0.2508], ["Mg", "3a", 0, 0, 0], ["Pt", "3b", 0, 0, 0.5], ["O", "18f", 0.0028, 0.4247, 0.2496]], "relaxed_in": "r²SCAN", "starting_structure": "a calculated one from the Alexandria database"}, "ground_state": {"method": "r²SCAN", "program": "dft", "energy_above_hull_meV_per_atom": 8, "magnetic_order": "none"}, "notes_on_the_results": {"notes": ["The bands are r²SCAN's, corrected by a fit to HSE06's own levels at 54 k-points. Near the edges the fit misses a point that is left out of it by about 2 meV, on average.", "The bands have a gap of 3.99 eV, against a gap of 2.66 eV in r²SCAN with spin–orbit coupling. HSE06 places f bands only roughly, so these results would be unreliable if the narrow f bands of La lay near a band edge, which this calculation doesn't tell.", "Within 0.3 eV of their top, the valence bands have maxima at the zone-boundary point k = (0, 0.5, 1) (3 valleys). Here k is in the reciprocal axes of the conventional cell. Valleys with a barrier of under 15 meV between them count as one.", "The highest power factor is sought among the dopings of 10¹⁷ to 10²¹ per cm³ that give the coefficient the carriers' own sign, and leave the Fermi level within 0.5 eV of the gap. At 600 and 900 K it is still rising at one of those limits.", "The remaining notes are on the crystal's structure and ground state.", "The crystal lies 8 meV per atom above another structure of this formula, one built by analogy with a form of Pr₂MgPtO₆, in space group P2_1/c."]}, "run_times": {"this_property": ["r²SCAN+SOC single point with band energies, 2 runs (10 atoms, 4×4×4 k-mesh): 21 s (bands at 60 k-points) and 26 s (bands at 92 k-points) on 16 vCPUs (Intel Xeon).", "r²SCAN+SOC single point with band energies, 2 runs (10 atoms, 4×4×4 k-mesh): 17 s (bands at 6 k-points) and 26 s (bands at 10 k-points) on 4 vCPUs (Intel Xeon).", "Gaussian-process model of a hybrid's correction to the bands, 3 runs: 1 s each on 4 vCPUs (AMD EPYC), summing to 3 s.", "HSE06+SOC single point with band energies, 2 runs (10 atoms, 3×3×3 k-mesh, light settings): 77 s (bands at 20 k-points) and 1.7 min (bands at 28 k-points) on 16 vCPUs (Intel Xeon).", "BoltzTraP2, band interpolation and Boltzmann transport (10 atoms, 5 bands, 138 irreducible k-points): 2 s on 4 vCPUs (AMD EPYC).", "BoltzTraP2, band interpolation and search for valleys (10 atoms, 5 bands, 138 irreducible k-points): 1 s on 4 vCPUs (AMD EPYC).", "Together these used 64 vCPU-minutes."]}}